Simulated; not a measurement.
{"formula": "Na3Dy2HoS6", "space_group": "C2/m", "property": "refractive index and optical absorption", "method": {"name": "r²SCAN by independent particles, moved to HSE06's gap, without excitons, local fields, phonons or spin–orbit coupling", "program": "our DFT code", "known_error": "We have no test with 4f electrons held in the core, and in our tests on 54 other crystals with direct gaps over 1.2 eV, it missed the refractive index measured below the gap by 3% on average."}, "notes": ["The 4f electrons of Dy and Ho are held in the core, so every transition from or to them is missing, and the real crystal can absorb light below these onsets.", "The onsets share the error of HSE06's gap. In our tests on six semiconductors with 4f electrons in the core, HSE06's gap was narrower than the measured one, mostly an edge of absorption, by 0.35 eV on average and by up to 0.6.", "Coordinates of k are in the reciprocal axes of the conventional cell.", "The remaining notes are on the crystal's structure and ground state.", "Dy and Ho are calculated as trivalent, with their 4f electrons held in the core, so those moments and levels are left out. Their PAW files are pslibrary's, regenerated with an added f projector that was set by agreement with VASP.", "The gap in r²SCAN is usually too narrow, but the 4f levels that are left out, above all Pr's and Tb's, can really lie inside a wide gap, and make the real one narrower still."], "structure": {"cell": {"a": 6.863, "b": 11.888, "c": 7, "beta": 109.08}, "sites": [["Na", "2a", 0, 0, 0], ["Na", "4g", 0, 0.3333, 0], ["Dy", "4h", 0, 0.1666, 0.5], ["Ho", "2d", 0, 0.5, 0.5], ["S", "4i", 0.2438, 0, 0.7278], ["S", "8j", 0.2421, 0.3339, 0.7279]], "relaxed_in": "r²SCAN", "starting_structure": "a calculated one from the Alexandria database"}, "values": {"refractive_index_at_long_wavelengths": 2.21, "electronic_permittivity": 4.9, "refractive_index_at_589_nm": 2.32, "refractive_index_at_589_nm_by_polarisation": {"perpendicular to the ab plane": 2.22, "along a": 2.36, "along b": 2.36}, "birefringence_at_long_wavelengths": 0.114, "birefringence_at_589_nm": 0.141, "abbe_number": 16, "onset_of_direct_absorption_at_1_per_μm_eV": 4.03, "onset_above_band_gap_eV": 0.83, "onset_of_direct_absorption_at_10_per_μm_eV": 4.09, "direct_absorption_at_589_nm_per_μm": 0, "efficiency_of_an_ideal_solar_cell_0.5_μm_thick_by_direct_absorption_percent": 0.0}, "ground_state": {"method": "r²SCAN", "program": "our DFT code", "energy_above_hull_meV_per_atom": 0, "magnetic_order_without_4f_moments": "none"}, "notes_on_the_results": {"notes": ["Every transition is moved up by 0.56 eV, which makes the least direct gap 3.60 eV, as in HSE06. The band gap in HSE06 is 3.20 eV, and without phonons nothing is absorbed between the two.", "The transition across r²SCAN's least direct gap, at a point near k = (0, 0.85, 0), is forbidden or nearly so: its Kane energy 2|p|²/m is under 0.01 eV. The first transition at that point whose mean Kane energy is 1 eV or more lies 0.58 eV higher.", "Direct absorption that is under 1 per μm, but can still matter in a thick piece, begins at the least direct gap of 3.60 eV.", "The polarisations' onsets lie close together: their spread, from where one reaches 1 per μm to where all do, is 0.03 eV.", "Up to 11 eV, the mean ε₂, smoothed by 0.1 eV, has peaks of 8.9 at 4.7 eV and 9.6 at 7.4 eV."]}, "run_times": {"this_property": ["Our DFT code, HSE06 single point with band energies (12 atoms, 36 k-points, bands at 4 k-points): 2.3 min on 16 vCPUs (Intel Xeon).", "Our DFT code, r²SCAN single point with independent-particle optics (12 atoms, 4×4×4 k-mesh, 114 bands, k·p interpolation between the k-points): 91 s on 4 vCPUs (Intel Xeon).", "Our DFT code, r²SCAN single point with independent-particle optics (12 atoms, 4×4×4 k-mesh, 1 k-point for the optics, 39 empty bands): 26 s on 4 vCPUs (Intel Xeon).", "Together these used 45 vCPU-minutes."]}}